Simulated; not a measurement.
{"formula": "HgZn2S3", "space_group": "Fdd2", "property": "point defect", "of": {"defect": "Hg vacancy"}, "method": {"name": "r²SCAN supercell at one k-point, searched from several starting structures in PBEsol, corrected for its size, and set against HSE06's band edges", "program": "VASP 6.6.1, with our DFT code for the band edges and the permittivity, and pydefect 0.10.1 for the correction", "known_error": "This sort of defect wasn't checked systematically, but donors' levels deeper than 0.1 eV were 0.4 eV from measured ones on average, and anion vacancies' 0.6 eV, and localised holes were up to 0.8 eV too deep; formation energies were 0.5 eV off for Schottky and Frenkel pairs, nearly all in halides, and a like calculation of neutral oxygen vacancies was 0.8 eV off."}, "notes": ["Charges from +4 to −2 were calculated, in a supercell of 72 atoms whose images lie 11.1 Å apart. There, at one mean-value k-point, away from Γ, VASP relaxed 40 defect structures with PBEsol, and then, with r²SCAN, the best at each charge that the defect held. A relaxation stops, often at its first step in the second functional, once it is predicted to gain under 4 meV more in the first or 8 meV in the second, and that gain is counted. One that runs out of steps may have up to 50 meV left. The size correction (after Kumagai and Oba) uses a static permittivity of 11.5 to 12.2 by axis.", "At a charge of 0 or above, the vacancy's holes can bond the anions around it in many ways. So further starting structures brought those anions together, or moved one towards the empty site. The most promising new structures, if any, were also relaxed in r²SCAN, and count where it finds them clearly lower. A still lower one isn't ruled out.", "The remaining notes are on the crystal's structure and ground state.", "The gap in r²SCAN is typically 20 to 30% too narrow, by our tests."], "caution": "Some of these results are doubtful; see the notes after them.", "structure": {"cell": {"a": 7.88, "b": 23.652, "c": 11.056}, "sites": [["Hg", "16b", 0.0033, 0.1707, 0], ["Zn", "8a", 0, 0, 0.4993], ["Zn", "8a", 0, 0, 0.9994], ["Zn", "16b", 0.0003, 0.165, 0.4996], ["S", "16b", 0.0012, 0.2584, 0.1338], ["S", "16b", 0.0161, 0.4207, 0.6224], ["S", "16b", 0.0174, 0.0824, 0.617]], "relaxed_in": "r²SCAN", "starting_structure": "a calculated one from the Alexandria database"}, "values": {"host_band_gap_eV": 2.11, "stable_charges": null, "transition_levels": [{"charges": "+4/+3", "above_valence_band_eV": null, "below_conduction_band_eV": null}, {"charges": "+3/+2", "above_valence_band_eV": null, "below_conduction_band_eV": null}, {"charges": "+2/0", "above_valence_band_eV": 0.46, "below_conduction_band_eV": 1.65}, {"charges": "0/-1", "above_valence_band_eV": 0.73, "below_conduction_band_eV": 1.38}, {"charges": "-1/-2", "above_valence_band_eV": 0.82, "below_conduction_band_eV": 1.29, "kind": "hole localised at the defect"}], "formation_energy_with_fermi_level_at_valence_band_top_eV": {"+4": 0.88, "+3": null, "+2": 1.21, "+1": 2.42, "0": 2.12, "-1": 2.85, "-2": 3.67}, "formation_energy_with_fermi_level_in_mid_gap_eV": 1.56, "growth_for_these_energies": {"favours_the_defect": "most", "chemical_potentials_from_elements_at_0_K_eV": {"Hg": -0.48}, "in_equilibrium_with": ["the phases into which the crystal would decompose, in its place", "elemental S", "solid HgS from the Materials Project"]}, "opposite_growth": {"chemical_potentials_from_elements_at_0_K_eV": {"Hg": 0.0}, "in_equilibrium_with": ["the phases into which the crystal would decompose, in its place", "elemental Hg"], "adds_to_formation_energy_eV": 0.48}, "unpaired_electrons": {"+4": 0, "+2": 0, "0": 0, "-1": 1, "-2": 0}, "capture_of_a_carrier": {"charge_before": -1, "captures": "electron", "zero_phonon_line_eV": 1.29, "relaxation_energy_eV": 0.36, "mean_phonon_energy_meV": 24, "huang_rhys_factor": 14.8, "classical_barrier_to_nonradiative_capture_eV": 0.6, "emission_peak_if_radiative_eV": 0.93, "emission_width_at_300_K_eV": 0.33}}, "ground_state": {"method": "r²SCAN", "program": "our DFT code", "energy_above_hull_meV_per_atom": 21, "magnetic_order": "none"}, "notes_on_the_results": {"notes": ["Aligned by the mean electrostatic potential, HSE06's valence-band top lies 0.41 eV below r²SCAN's, and its conduction-band bottom 0.23 eV above r²SCAN's, whose gap is 1.46 eV with the supercell's settings. These values leave out spin–orbit coupling, which hardly changes the ground state's gap. Unless it is said below, a deep level stays put while those edges move, so its depth changes by that edge's shift.", "The level (+3/+2) isn't settled: at a charge of +3, no state was found that holds its electron, but with a calculated band mass of 0.17 free-electron masses that would be bound too tightly for a hydrogen-like model. Whatever that state's energy, the charges +4 and +2 cross 0.17 eV above the valence-band top and 1.94 eV below the conduction-band bottom. The charge of +2 may not be stable at all, since the state at a charge of +3 may lie lower. The level (+2/0) takes more than one electron at once (negative U), and there the charge +1 lies 0.75 eV higher. At the level (−1/−2) the hole is localised on a single S (one with 3 Zn neighbours). Its energy is taken from the orbital that it empties, in the distorted cell with that orbital filled, since r²SCAN would spread it out, and moves with the valence-band top from r²SCAN to HSE06.", "At a charge of −2, its 4 nearest S (at first 2.55 Å away) move about 0.2 Å inwards. At a charge of 0, one S atom nearby moves 1.2 Å towards the site, and then has 1 S at 2.10 Å and 1 Zn at 2.41 Å, while one other S atom moves 0.7 Å towards the site. At a charge of +2, one S atom nearby moves 3.1 Å, into the empty site, and then has 2 S at 2.14 to 2.23 Å. At a charge of +4, one S atom nearby moves 2.2 Å, into the empty site, and then has 2 S at 1.96 to 2.13 Å, while one other S atom moves 2.2 Å towards the site, and 4 atoms have between them formed 3 S–S bonds of 1.96 to 2.13 Å. At a charge of −1 the defect has the localised hole. 54% of its orbital is on one S, with 8% on another S nearby. The first S's 3 bonds to Zn, of 2.28 Å, lengthen by 0.08 Å. The S moves 0.23 Å relative to those neighbours.", "These energies put the crystal 21 meV per atom above its competing phases of other formulas, which is within the functional's error, so it is taken as level with them, which narrows the chemical potentials' range or fixes them.", "At a charge of −1 the defect can capture an electron from the conduction-band bottom, which frees 1.29 eV. The atoms then move, by 3.2 amu^½ Å in mass-weighted distance, and give 0.36 eV to phonons, so the emission peaks at 0.93 eV. Of that relaxation, 0.11 eV is the correction for the cell's size, mostly for the ions' polarisation beyond it. The motion and its forces are only those within the cell. By the forces that set off that motion, the phonons' mean energy is 24 meV, and so the Huang–Rhys factor is 15. That makes the band 0.22 eV wide at half its height in the cold, and 0.33 eV at 300 K. The two states' parabolas cross 0.60 eV up, which is the classical barrier to capture without light. Any error in HSE06's gap passes into these energies. Stiff modes rule the phonons' mean energy, so the Huang–Rhys factor is a lower bound. In our tests in GaN, this method's emission peaks were 0.15 to 0.9 eV too low.", "These further numbers aren't settled. A state at a charge of +3 isn't counted, since this method can't put a further, loosely held hole on the same footing as the trapped first one. If it is counted, then by r²SCAN's own states, at +4, +3, +2, +1, 0, −1 and −2, without the trapped one, (+4/+3) lies 0.15 eV above the valence-band top, and (+3/+2) lies 0.18 eV above the valence-band top.", "There is only a bound on the energy at a charge of +3, so the levels on either side aren't settled.", "These numbers aren't settled, and are only for information. The charges that came out stable are +4, +2, 0, −1 and −2. With the Fermi level at the valence-band top, the formation energy came out at 2.73 eV or less at a charge of +3. A bound isn't a run's energy, but that of the next charge with a weakly bound carrier added. Counted from the valence-band top, the runs put the level (+4/+2) at 0.17 eV.", "With the Fermi level less than 0.27 eV below the conduction-band bottom its energy is below zero, so it would form until it had pushed the Fermi level back.", "The charge −1 is stable by only 0.05 eV, which is within this method's error, so it may not be stable at all. Only the nearest neighbours are listed, so longer bonds may be left out."]}, "run_times": {"this_property": ["Our DFT code, r²SCAN single point (24 atoms, 25 k-points): 24 s on 4 vCPUs (AMD EPYC).", "Our DFT code, HSE06 single point (24 atoms, 32 k-points): 2.3 min on 32 vCPUs (AMD EPYC).", "Our DFT code, r²SCAN single point with band energies (24 atoms, 48 k-points, bands at 4 k-points): 37 s on 4 vCPUs (AMD EPYC).", "Our DFT code, r²SCAN DFPT Γ-point phonons, permittivity and Born charges with their ground state (24 atoms, 48 k-points, further k-points of its own for the field's response): 6.1 min on 16 vCPUs (AMD EPYC).", "pydefect, finite-size charge corrections, 43 runs: 2 to 8 s each on 4 vCPUs, summing to 2.4 min.", "Its runs, timed or not, include those on the perfect crystal, and any on an element, but not those behind its hull of competing phases."]}}